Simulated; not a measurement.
{"formula": "MgP3O9", "space_group": "Cc", "property": "orbital make-up of the electronic states", "method": {"name": "r²SCAN, with Löwdin's projections of the states", "program": "our DFT code", "known_error": "In our tests on 61 crystals, our DFT code and VASP agreed within 0.05 eV on a centre and 1 point on a share nine times in ten, but another choice of orbitals often changes a share by 10 to 60% of itself, and typically moves a centre by 0.1 eV, or by 0.3 for an early metal's d and 0.7 for a metal's p."}, "notes": ["Our DFT code projects the states on free atoms' orbitals, made orthogonal by Löwdin's method, and our own script averages over energy, so counts and shares are approximate.", "A shell's centre is the mean energy of the middle 80% of its filled states, over all its element's atoms, and its marks are the means around their 10% and 90% points. Its count includes its share of the bonds, so a formally empty shell has one too.", "Energies are from the valence-band top, and states are counted down to −12 eV. A shell may have gaps between its marks, so its centre is a mean and needn't be a level. Weight in a distant band can pull a mark far out, and the centre too.", "The shares of the highest filled and the lowest empty state are means over any states that are degenerate with them. Those within 0.3 eV can differ, since a flatter band nearby can outweigh that state.", "The rest of the states lies in shells that aren't named, such as most elements' outer s, or in no orbital, as between the atoms. Most metals' empty p shells aren't projected on, so their neighbours' counts and shares take in part of that weight.", "The remaining notes are on the crystal's structure and ground state.", "r²SCAN can choose the wrong magnetic order, or give one to a crystal that really has none."], "caution": "Some of these results are doubtful; see the notes after them.", "structure": {"cell": {"a": 13.363, "b": 6.677, "c": 9.548, "beta": 129.13}, "sites": [["Mg", "4a", 0, 0.2237, 0], ["P", "4a", 0.138, 0.4147, 0.8259], ["P", "4a", 0.2653, 0.0817, 0.7783], ["P", "4a", 0.3607, 0.4034, 0.6723], ["O", "4a", 0.0462, 0.3297, 0.8459], ["O", "4a", 0.0825, 0.4941, 0.1444], ["O", "4a", 0.1456, 0.0146, 0.1213], ["O", "4a", 0.2257, 0.4183, 0.4703], ["O", "4a", 0.2426, 0.2501, 0.8723], ["O", "4a", 0.3408, 0.1855, 0.7232], ["O", "4a", 0.3558, 0.0696, 0.424], ["O", "4a", 0.3629, 0.4448, 0.2875], ["O", "4a", 0.4684, 0.3861, 0.6674]], "relaxed_in": "r²SCAN", "starting_structure": "a calculated one from the Alexandria database"}, "values": {"filled_shells": {"P 3p": {"electrons_per_atom": 1.1, "centre_eV": -5.62, "lower_mark_eV": -10.2, "upper_mark_eV": -1.7}, "O 2p": {"electrons_per_atom": 5.0, "centre_eV": -2.82, "lower_mark_eV": -7.1, "upper_mark_eV": -0.4}}, "shares_within_0.3_eV_of_the_valence_band_top_percent": {"O 2p": 97, "P 3p": 1, "the rest": 2}, "shares_within_0.3_eV_of_the_conduction_band_bottom_percent": {"O 2p": 96, "P 3p": 1, "the rest": 2}, "shares_of_the_highest_filled_state_percent": {"O 2p": 98, "P 3p": 1, "the rest": 2}, "shares_of_the_lowest_empty_state_percent": {"O 2p": 96, "P 3p": 1, "the rest": 3}, "other_spins_edge_below_the_valence_band_top_eV": 0.11, "other_spins_edge_above_the_conduction_band_bottom_eV": 6.12, "top_and_bottom_have_opposite_spins": false}, "ground_state": {"method": "r²SCAN", "program": "our DFT code", "energy_above_hull_meV_per_atom": 100, "magnetic_order": "ferromagnetic", "kind_of_order_is_decided_in_this_method": false}, "notes_on_the_results": {"notes": ["What a shell has below the lowest energy that is counted, as in the 2s bands of N, O and F, is left out, so its count can be short. That limit may run through a band here, so the marks and centres of P 3p may depend on it.", "The remaining notes are on the crystal's structure and ground state.", "The magnetic order is undecided, since the lowest states are too close to rank with confidence.", "The gap depends on the order: in r²SCAN and on the same k-points, another state, with opposed spins and no net moment, has a gap that is 0.05 eV wider.", "Where a spin is spread over several atoms, as here, the gap in r²SCAN was typically about half of HSE06's in our tests."]}, "run_times": {"this_property": ["Our DFT code, r²SCAN single point with density of states (26 atoms, 5×5×5 k-mesh, 10×10×10 k-mesh for the density of states, spin-polarised): 4.8 min on 16 vCPUs (AMD EPYC)."]}}